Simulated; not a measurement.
{"material": "I4₁/amd YSi₂(001) on P4₂/mnm RuO₂(110)", "family": "joints between two conductors", "design": {"substrate": "RuO2", "film": "YSi2", "fit": 1}, "method": "One abrupt interface between two stoichiometric slabs in vacuum, at 0 K, with the film strained to the substrate. Indices are on the axes of each space group's standard setting. Each crystal was relaxed beforehand in r²SCAN+rVV10 in VASP. The learned potential PET-MAD ranked its faces and endings, and with D3 chose the arrangement, and but for magnetic metals and some other magnets set the film's thinning and inner displacements and each slab's far face, which DFT holds as they are. r²SCAN+rVV10 in our DFT code (PAW, 480 eV, dipole correction) relaxed up to 6 Å on each side of the interface, and the same atoms of each slab alone, for up to three pairs of endings. The values are those of the pair with the highest work of separation less the cost of its two cuts, which is the potential's less what the bare slabs gain in DFT.", "check_against_measurements": {"summary": "The works were compared with published values for 30 pairs. The 6 pairs of solid elements, whose values rest on estimated surface energies, were 0.27 J/m² off (root mean square), but the 24 of a metal on a carbide, nitride or boride, mostly measured as liquid drops and then raised by 28% (the median by which the solid metals' calculated surface energies exceed their liquids' measured surface tensions), were 1.3 J/m² too high on average, and their differences hardly beat predicting none (1.15 against 1.26 J/m²). The work functions of 41 faces, nearly all of elements, were 0.31 eV off, and 0.11 eV too low on average. Works between other compounds, and the distance, are unchecked. About a fifth of the library was added after this comparison: most of its magnets, ordered alloys and semimetals, every crystal of over 24 atoms, and those with Pr, Nd or a noble gas.", "properties": {"work of separation": {"bar": "missed, with an error in a change of 1.18 J/m², against a bar of 0.45 and 1.44 for predicting no change", "least_change_taken_as_resolved": "1.45 J/m²"}, "contact potential": {"bar": "missed, with an error in a change of 0.41 eV, against a bar of 0.30 and 0.82 for predicting no change", "least_change_taken_as_resolved": "0.45 eV"}}}, "warnings": ["Nothing tests how far the two crystals would react in time, or whether this interface could be grown. Other faces, endings or oxygen contents can give very different values."], "caution": "Some of these results are doubtful; see the notes after them.", "substrate": {"formula": "RuO2", "space_group": "P4_2/mnm", "lattice_lengths_A": [4.469, 4.469, 3.11], "face": "(110)", "cells_in_the_ending": 1, "outer_planes_before_relaxing": "O, Ru₂O₂ at 1.2 Å, O at 2.5 Å", "on_the_relaxed_bare_face": "each element's outermost atom lies at a depth of 0.0 Å for O and 1.1 Å for Ru", "bare_work_function_eV": 5.49}, "film": {"formula": "YSi2", "space_group": "I4_1/amd", "lattice_lengths_A": [3.953, 3.953, 14.593], "face": "(001)", "cells_in_the_ending": 1, "outer_planes_before_relaxing": "Si, Y at 1.2 Å, Si at 2.4 Å", "on_the_relaxed_bare_face": "each element's outermost atom lies at a depth of 0.0 Å for Si and 1.1 Å for Y", "note": "The lattice lengths are the unstrained crystal's, and the bare levels the strained film's.", "bare_work_function_eV": 4.54}, "fit": "5 cells of YSi₂(001) on 4 of RuO₂(110), with [120] along [1-12], in 78.6 Å² and 156 atoms; the film is strained by +1.1% and −0.5% in the plane and −0.4% along its normal", "values": {"work_of_separation_J_per_m2": 3.45, "shortest_distance_across_A": 1.68, "contact_potential_eV": -0.95}, "standard_errors": {}, "definitions": {"work_of_separation_J_per_m2": "The energy to part the interface into two relaxed slabs, with the film still strained.", "shortest_distance_across_A": "The shortest distance between an atom of the substrate and one of the film.", "contact_potential_eV": "The film's work function less the substrate's, on the bare faces that join."}, "search": ["the learned potential PET-MAD, with D3's dispersion, relaxed 32 placings, and has a work of separation of 3.13 J/m² for this one", "RuO₂ ends, before relaxing and in one cell of its face, in O, Ru₂O₂ at 1.2 Å, O at 2.5 Å", "YSi₂ ends, before relaxing and in one cell of its face, in Si, Y at 1.2 Å, Si at 2.4 Å"], "other_endings": [], "bonding": "shortest distance across 1.68 Å (Si–O, the film's atom first); contacts within 1.17 times their covalent radii and 0.7 Å of both atoms' shortest: Si–O 10.2 per nm² at 1.68–1.79 Å, Y–O 8.9 per nm² at 2.12–2.39 Å, Si–Ru 5.1 per nm² at 2.28–2.45 Å, Y–Ru 1.3 per nm² at 2.86 Å", "structure": {"cell_A": [[6.22, 6.32, 0.0], [-6.22, 6.32, 0.0], [0.0, 0.0, 40.32]], "symbols": "O Ru Ru O O O O Ru Ru O O O O Ru Ru O O O O Ru Ru O O O O Ru Ru O O O O Ru Ru O O O O Ru Ru O O O O Ru Ru O O O O Ru Ru O O O O Ru Ru O O O O Ru Ru O O O O Ru Ru O O O O Ru Ru O O O O Ru Ru O O O O Ru Ru O O O O Ru Ru O O O Si Y Si Si Y Si Si Y Si Si Y Si Si Y Si Si Y Si Si Y Si Si Y Si Si Y Si Si Y Si Si Y Si Si Y Si Si Y Si Si Y Si Si Y Si Si Y Si Si Y Si Si Y Si Si Y Si Si Y Si", "substrate_atoms": 96, "positions_from_the_learned_potential_A": [[-3.11, 6.32, 7.22], [3.11, 3.16, 8.49], [-1.56, 6.32, 8.31], [-1.55, 8.28, 8.35], [-1.55, 10.68, 8.34], [-3.11, 6.32, 9.6], [3.11, 3.16, 10.36], [-3.11, 6.32, 11.54], [-1.56, 9.48, 11.57], [4.67, 5.1, 11.56], [-1.55, 7.54, 11.56], [-3.11, 9.48, 12.79], [-3.11, 6.32, 13.49], [3.11, 3.17, 14.71], [-1.58, 6.32, 14.75], [-1.57, 8.25, 14.71], [-1.57, 10.71, 14.67], [-3.1, 6.33, 16.02], [3.08, 3.25, 16.63], [-3.09, 6.4, 18.16], [-1.67, 9.51, 17.88], [4.59, 5.17, 18.15], [-1.6, 7.63, 18.0], [3.1, 3.63, 19.47], [-0.0, 0.0, 7.22], [0.0, 3.16, 8.49], [-4.67, 6.32, 8.31], [1.56, 1.96, 8.35], [1.56, 4.36, 8.34], [-6.22, 6.32, 9.6], [-0.0, 3.16, 10.36], [0.0, 0.0, 11.54], [1.55, 3.16, 11.57], [1.56, 5.1, 11.56], [-4.66, 7.54, 11.56], [-0.0, 3.16, 12.79], [0.0, 0.0, 13.49], [0.01, 3.17, 14.72], [-4.65, 6.32, 14.77], [1.56, 1.94, 14.75], [1.56, 4.39, 14.7], [-0.0, 12.6, 15.94], [0.06, 3.25, 16.68], [-0.04, 0.09, 17.94], [1.6, 3.34, 17.87], [1.54, 5.26, 18.01], [-4.67, 7.7, 18.09], [0.2, 2.97, 19.55], [-0.0, 6.32, 7.22], [0.0, 9.48, 8.49], [1.55, 6.32, 8.31], [1.56, 8.28, 8.35], [1.56, 10.68, 8.34], [0.0, 6.32, 9.6], [-0.0, 9.48, 10.36], [0.0, 6.32, 11.54], [1.55, 9.48, 11.57], [-4.66, 5.1, 11.56], [1.56, 7.54, 11.56], [-0.0, 9.48, 12.79], [0.0, 6.32, 13.49], [-0.02, 9.48, 14.69], [1.55, 6.32, 14.74], [1.56, 8.26, 14.73], [1.56, 10.7, 14.74], [-0.02, 6.28, 15.95], [-0.22, 9.53, 16.63], [-0.07, 6.5, 17.92], [1.52, 9.69, 17.35], [-4.66, 5.22, 17.88], [1.49, 7.69, 17.44], [-0.69, 10.09, 19.98], [3.11, 6.32, 7.22], [-3.11, 3.16, 8.49], [4.66, 6.32, 8.31], [-1.55, 1.96, 8.35], [-1.55, 4.36, 8.34], [3.11, 6.32, 9.6], [3.11, 9.48, 10.36], [3.11, 6.32, 11.54], [-1.56, 3.16, 11.57], [-1.55, 5.1, 11.56], [4.67, 7.54, 11.56], [3.11, 9.48, 12.79], [3.11, 6.32, 13.49], [-3.08, 3.17, 14.7], [4.67, 6.32, 14.72], [-1.53, 1.94, 14.74], [-1.54, 4.39, 14.7], [3.12, 6.28, 15.95], [-2.93, 3.32, 16.67], [3.08, 6.53, 17.93], [-1.44, 3.17, 17.92], [-1.5, 5.14, 18.26], [4.68, 7.62, 17.84], [-2.84, 2.92, 19.77], [5.01, 6.43, 33.1], [1.28, 1.38, 32.0], [5.02, 6.44, 30.81], [-5.56, 5.8, 29.56], [-0.58, 2.01, 28.38], [-5.55, 5.8, 27.25], [1.29, 1.38, 26.03], [5.04, 6.45, 24.86], [-4.74, 7.55, 23.62], [-0.43, 1.97, 22.47], [1.3, 11.01, 19.98], [2.0, 8.33, 19.13], [-3.7, 5.17, 33.1], [-1.2, 6.43, 32.0], [-3.69, 5.17, 30.81], [-1.82, 4.54, 29.56], [-3.07, 7.06, 28.38], [-1.82, 4.54, 27.25], [-1.2, 6.43, 26.03], [-3.71, 5.12, 25.11], [-1.43, 6.39, 23.6], [-3.47, 5.75, 22.39], [-1.33, 4.54, 20.38], [0.75, 1.34, 19.71], [-2.45, 8.96, 33.1], [0.04, 10.23, 32.0], [-2.44, 8.96, 30.81], [-0.58, 8.33, 29.56], [4.4, 4.54, 28.38], [-0.58, 8.33, 27.25], [0.04, 10.22, 26.03], [-2.45, 8.98, 24.89], [0.02, 10.25, 23.72], [4.36, 4.61, 22.49], [-0.53, 8.35, 21.38], [1.36, 5.96, 19.73], [1.28, 7.7, 33.1], [-2.45, 2.64, 32.0], [1.29, 7.7, 30.81], [3.15, 7.06, 29.56], [1.91, 9.59, 28.38], [3.16, 7.06, 27.25], [-2.45, 2.64, 26.03], [1.3, 7.72, 24.9], [-2.3, 2.69, 23.71], [1.99, 9.76, 22.55], [3.31, 7.16, 21.45], [4.21, 4.89, 19.85], [0.04, 3.91, 33.1], [2.53, 5.17, 32.0], [0.04, 3.91, 30.81], [1.91, 3.27, 29.56], [0.67, 5.8, 28.38], [1.91, 3.27, 27.25], [2.53, 5.17, 26.03], [0.05, 3.96, 24.92], [2.48, 5.25, 23.71], [0.56, 5.85, 22.42], [1.93, 3.4, 21.45], [-3.19, 7.09, 20.49]], "relaxed_positions_A": [[-3.11, 6.32, 7.22], [3.11, 3.16, 8.49], [-1.56, 6.32, 8.31], [-1.55, 8.28, 8.35], [-1.55, 10.68, 8.34], [-3.11, 6.32, 9.6], [3.11, 3.16, 10.36], [-3.11, 6.32, 11.54], [-1.56, 9.48, 11.57], [4.67, 5.1, 11.56], [-1.55, 7.54, 11.56], [-3.11, 9.48, 12.79], [-3.11, 6.32, 13.49], [3.09, 3.18, 14.68], [-1.56, 6.33, 14.76], [-1.6, 8.24, 14.68], [-1.6, 10.74, 14.65], [-3.1, 6.32, 16.02], [3.05, 3.21, 16.61], [-3.11, 6.22, 18.13], [-1.76, 9.41, 17.88], [4.5, 5.09, 18.18], [-1.67, 7.56, 18.07], [3.08, 3.56, 19.54], [-0.0, 0.0, 7.22], [0.0, 3.16, 8.49], [-4.67, 6.32, 8.31], [1.56, 1.96, 8.35], [1.56, 4.36, 8.34], [-6.22, 6.32, 9.6], [-0.0, 3.16, 10.36], [0.0, 0.0, 11.54], [1.55, 3.16, 11.57], [1.56, 5.1, 11.56], [-4.66, 7.54, 11.56], [0.0, 3.16, 12.79], [0.0, 0.0, 13.49], [0.03, 3.18, 14.7], [-4.65, 6.39, 14.76], [1.56, 1.95, 14.7], [1.55, 4.4, 14.7], [0.01, 12.62, 15.93], [0.08, 3.16, 16.65], [-0.05, -0.08, 17.92], [1.6, 3.25, 17.84], [1.51, 5.2, 18.05], [-4.66, 7.57, 18.03], [0.19, 2.81, 19.56], [-0.0, 6.32, 7.22], [0.0, 9.48, 8.49], [1.55, 6.32, 8.31], [1.56, 8.28, 8.35], [1.56, 10.68, 8.34], [0.0, 6.32, 9.6], [-0.0, 9.48, 10.36], [0.0, 6.32, 11.54], [1.55, 9.48, 11.57], [-4.66, 5.1, 11.56], [1.56, 7.54, 11.56], [0.0, 9.48, 12.79], [0.0, 6.32, 13.49], [-0.1, 9.5, 14.67], [1.55, 6.3, 14.78], [1.55, 8.26, 14.9], [1.56, 10.74, 14.85], [-0.01, 6.33, 16.0], [-0.36, 9.51, 16.63], [-0.08, 6.5, 18.01], [1.54, 9.6, 16.55], [-4.7, 4.82, 17.88], [1.5, 8.06, 17.89], [-0.65, 9.9, 19.89], [3.11, 6.32, 7.22], [-3.11, 3.16, 8.49], [4.66, 6.32, 8.31], [-1.55, 1.96, 8.35], [-1.55, 4.36, 8.34], [3.11, 6.32, 9.6], [3.11, 9.48, 10.36], [3.11, 6.32, 11.54], [-1.56, 3.16, 11.57], [-1.55, 5.1, 11.56], [4.67, 7.54, 11.56], [3.11, 9.48, 12.79], [3.11, 6.32, 13.49], [-3.0, 3.18, 14.66], [4.67, 6.33, 14.74], [-1.51, 1.93, 14.7], [-1.5, 4.42, 14.66], [3.11, 6.32, 16.0], [-2.78, 3.29, 16.63], [3.06, 6.51, 18.02], [-1.41, 3.08, 17.88], [-1.44, 5.05, 18.21], [4.72, 7.54, 17.92], [-2.96, 3.11, 19.48], [4.99, 6.22, 33.19], [1.26, 1.17, 32.1], [4.99, 6.23, 30.91], [-5.58, 5.59, 29.66], [-0.6, 1.8, 28.47], [-5.58, 5.59, 27.35], [1.26, 1.17, 26.12], [5.0, 6.22, 24.98], [-4.78, 7.34, 23.72], [-0.48, 1.82, 22.59], [1.35, 10.91, 19.99], [2.14, 8.17, 19.44], [-3.72, 4.96, 33.19], [-1.23, 6.23, 32.1], [-3.71, 4.96, 30.91], [-1.85, 4.33, 29.66], [-3.09, 6.85, 28.47], [-1.85, 4.33, 27.35], [-1.23, 6.22, 26.12], [-3.72, 4.94, 25.17], [-1.36, 6.21, 23.68], [-3.38, 5.64, 22.43], [-1.3, 4.49, 20.37], [0.81, 1.2, 19.6], [-2.48, 8.75, 33.19], [0.01, 10.02, 32.1], [-2.47, 8.76, 30.91], [-0.61, 8.12, 29.66], [4.37, 4.33, 28.47], [-0.6, 8.12, 27.35], [0.02, 10.02, 26.12], [-2.46, 8.76, 25.02], [0.09, 10.04, 23.81], [4.38, 4.32, 22.64], [-0.46, 8.23, 21.44], [1.36, 5.78, 19.74], [1.25, 7.49, 33.19], [-2.47, 2.43, 32.1], [1.26, 7.49, 30.91], [3.13, 6.85, 29.66], [1.89, 9.38, 28.47], [3.13, 6.86, 27.35], [-2.47, 2.43, 26.12], [1.26, 7.5, 25.0], [-2.33, 2.52, 23.83], [2.08, 9.66, 22.59], [3.31, 6.81, 21.69], [4.29, 4.74, 19.88], [0.01, 3.7, 33.19], [2.5, 4.96, 32.1], [0.02, 3.7, 30.91], [1.88, 3.06, 29.66], [0.64, 5.59, 28.47], [1.89, 3.06, 27.35], [2.5, 4.96, 26.12], [0.03, 3.75, 25.04], [2.45, 4.96, 23.79], [0.61, 5.67, 22.45], [1.95, 3.18, 21.48], [-3.13, 6.95, 20.47]], "largest_force_eV_per_A": 0.078}, "notes_on_the_results": {"warnings": ["The joined cell has rearranged, moving an atom of Ru in RuO₂ by 1.3 Å and an atom of Y in YSi₂ by 1.8 Å, and another search could end elsewhere.", "The crystals have begun to react or mix, and the values include that. These atoms have lost at least half of their shortest bonds to their own crystal, and are bonded to the other: 2 O of RuO₂ (from Ru to Si)."]}, "run_times": ["structure search with the learned potential PET-MAD and D3 (156 atoms): 394 s on 16 vCPUs (AMD EPYC).", "r²SCAN+rVV10 relaxation of a slab in our DFT code, 3 runs (60 to 156 atoms): 43 to 416 s each on 16 vCPUs (Intel Xeon).", "r²SCAN+rVV10 single point of a slab in our DFT code, 3 runs (60 to 156 atoms): 95 to 279 s each on 16 vCPUs (Intel Xeon)."]}